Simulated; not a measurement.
{"formula": "MnZn2", "space_group": "I4/mmm", "property": "magnetic ground state among collinear orders", "method": {"name": "r²SCAN", "program": "dft", "known_error": "On metals of V to Ni other than oxides and halides in our tests, it told rightly whether a magnet has a net moment or is an antiferromagnet in 82 of 96, made strong magnets' net moments 14% too large on average, and gave moments to 13 of 22 that have no magnetic order. Its competing phases and elements may have used any of our builds. Put on one zero, their energies agreed within 0.13 meV per atom in nine of ten, but about one magnetic run in fifty ended in another state."}, "notes": ["The moments are spins alone, and a site's is that within a sphere whose radius is about 0.4 of its atom's shortest bond.", "Moments that are too large can reverse the polarisation's sign, as they do in iron.", "In our tests r²SCAN made most magnetic metals' net moments too large, a few by over half. A weak moment can be several times too large, and even a large one may not be real.", "r²SCAN's large moments on Mn made several metals' volumes over 5% too large in our tests."], "caution": "Some of these results are doubtful; see the notes after them.", "structure": {"cell": {"a": 2.78, "c": 11.033}, "sites": [["Mn", "2a", 0, 0, 0], ["Zn", "4e", 0, 0, 0.3318]], "relaxed_in": "r²SCAN", "starting_structure": "a calculated one from the Alexandria database"}, "values": {"magnetic_order": "ferromagnetic", "kind_of_order_is_decided_in_this_method": false, "net_moment_μB_per_formula_unit": 3.78, "magnetisation_T": 1.03, "site_moments_μB": {"Mn": 3.84, "Zn": -0.05}, "spin_polarisation_at_fermi_level_percent": -30, "list_of_orders": [{"order": "parallel spins", "energy_meV_per_magnetic_atom": 0}, {"order": "spins opposed in none of the Mn–Mn pairs at 2.78 Å and half at 5.87 Å", "energy_meV_per_magnetic_atom": 1.8}, {"order": "spins opposed in none of the Mn–Mn pairs at 2.78 Å and all at 5.87 Å", "energy_meV_per_magnetic_atom": 18.9}, {"order": "spins opposed in half of the Mn–Mn pairs at 2.78 Å and 1/4 at 5.87 Å", "energy_meV_per_magnetic_atom": 30}, {"order": "spins opposed in all of the Mn–Mn pairs at 2.78 Å and half at 5.87 Å", "energy_meV_per_magnetic_atom": 155}]}, "ground_state": {"method": "r²SCAN", "program": "dft", "energy_above_hull_meV_per_atom": 27}, "notes_on_the_results": {"notes": ["By their coarse meshes of k-points, the list's energies can be several meV off.", "The polarisation is averaged over about 0.1 eV, and is negative since it favours the minority spin.", "Another structure of this formula, one built by analogy with a form of MnBe₂, in space group P6_3/mmc, lies 27 meV per atom below the crystal.", "The magnetic order is undecided, since the lowest states are too close to rank with confidence. One of them has opposed spins and no net moment, and the values are for another.", "This is the lowest state found from seven collinear starts. The list's distances and energies, per Mn, are from rougher runs with fewer k-points, on the structure relaxed from parallel spins. With the two compared states relaxed and with the full k-points, the best other state of short period (spins opposed in none of the pairs at 2.78 Å and all at 5.87 Å) lies 8.0 meV per Mn higher. An order that turns over less often, as with two layers up and two down, or unevenly, as with one spin in four, lies closer to parallel spins, at +3.8 meV per Mn with the full k-points, but isn't counted as the best other state. The list leaves out further states, from +120 up.", "The best other state, which lay at +18.9 meV per Mn in the rougher runs, has relaxed into a structure that differs from the ground state's by a strain of up to 2.5%. A start with parallel spins that is relaxed from there reaches no clearly lower form."]}}